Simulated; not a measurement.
{"formula": "Sr2CuO2(CO3)", "space_group": "I4/m", "property": "magnetic ground state among collinear orders", "method": {"name": "r²SCAN+U (U = 3 eV on Cu)", "program": "dft", "known_error": "It can choose the wrong order, or give one to a crystal that really has none, and on three antiferromagnets of divalent Cu in our tests, r²SCAN with a U made the strongest coupling 1.3 to 1.9 times the measured one. Its competing phases and elements may have used any of our builds. Put on one zero, their energies agreed within 0.13 meV per atom in nine of ten, but about one magnetic run in fifty ended in another state."}, "notes": ["The moments are spins alone, and a site's is that within a sphere whose radius is about 0.4 of its atom's shortest bond.", "In our tests on ten oxides and oxychlorides of divalent Cu, the gap in r²SCAN with a U missed measured ones by 0.4 eV on average, and was from 1.0 too narrow to 0.4 too wide."], "caution": "Some of these results are doubtful; see the notes after them.", "structure": {"cell": {"a": 7.809, "c": 15.006}, "sites": [["Sr", "4e", 0, 0, 0.1284], ["Sr", "4e", 0, 0, 0.3516], ["Sr", "8g", 0, 0.5, 0.1357], ["Cu", "8f", 0.25, 0.25, 0.25], ["C", "8h", 0.2449, 0.2641, 0], ["O", "8h", 0.0789, 0.2659, 0], ["O", "16i", 0.0001, 0.2499, 0.2394], ["O", "16i", 0.1744, 0.2367, 0.4256]], "relaxed_in": "r²SCAN+U (U = 3 eV on Cu)", "starting_structure": "a calculated one from the Alexandria database"}, "values": {"magnetic_order": "antiferromagnetic", "kind_of_order_is_decided_in_this_method": true, "net_moment_μB_per_formula_unit": 0.0, "site_moments_μB": {"Cu": [0.58, -0.58]}, "list_of_orders": [{"order": "spins opposed in all of the Cu–Cu pairs at 3.90 Å and all at 7.50 Å", "energy_meV_per_magnetic_atom": -175}, {"order": "the ground state's order (spins opposed in all of the Cu–Cu pairs at 3.90 Å and none at 7.50 Å)", "energy_meV_per_magnetic_atom": -175}, {"order": "spins opposed in 3/4 of the Cu–Cu pairs at 3.90 Å and half at 7.50 Å", "energy_meV_per_magnetic_atom": -134}, {"order": "spins opposed in half of the Cu–Cu pairs at 3.90 Å and half at 7.50 Å", "energy_meV_per_magnetic_atom": -88}, {"order": "parallel spins (0.4 μB on Cu)", "energy_meV_per_magnetic_atom": 0}]}, "ground_state": {"method": "r²SCAN+U", "program": "dft", "energy_above_hull_meV_per_atom": 19}, "notes_on_the_results": {"notes": ["By their coarse meshes of k-points, the list's energies can be several meV off.", "Spins are opposed in all of the Cu–Cu pairs at 3.90 Å and in none at 5.52 Å. The spins form alternating (110) layers, 2.8 Å apart. The pairs that O bridges at over 140° are Cu–O–Cu at 3.90 Å (171°), all opposed.", "This is the lowest state found from 12 collinear starts. The list's distances and energies, per Cu, are from rougher runs with fewer k-points, on the structure relaxed from parallel spins. With the full k-points, and relaxed only where that promised a gain, this state lies 172 meV per Cu below parallel spins. Relaxing this order promised next to no gain, so its structure is the one to which the parallel start relaxed. The list leaves out further states, from −81 up. In the list, the state at 0 is a metal.", "The electrons with a U may settle in several states, and this is the lowest that a search found in this cell."]}}